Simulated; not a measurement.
{"material": "amorphous SiO₂/largely crystalline HfO₂ with an oxide layer of 75% V and 25% Ge", "family": "dipole layers between amorphous silica and largely crystalline hafnia", "design": {"dopant": "Ge", "codopant": "V", "share": 75}, "added_cations_1e14_per_cm2": {"Ge": 1.81, "V": 5.44}, "method": "Learned potentials made this structure. NEP89 quenched the two films, and PET-MAD relaxed them, and then, with every mass set to 25 u, melted the middle of the stack at 5000 K, held it at 3200 K for 4.5 ps, cooled it to 1400 K in 9 ps and then to 100 K, and relaxed it. r²SCAN at 500 eV (PAW, Γ point, dipole correction) then relaxed it for up to 12 steps, towards 0.12 eV/Å. Atoms tagged 0 stayed where the potentials put them, and those tagged 2 moved as one body. The undoped stacks' and crystalline oxides' values were calculated beforehand in the DFT code, with the same PAW files. A threshold shift is the vacuum step of a blank, which is the same stack with a layer of HfO₂, less this stack's.", "check_against_measurements": "This method missed its check: for six elements, differences between mean shifts were 0.32 V off, where 0.25 was allowed and predicting no change gives 0.44. That supports a large change's direction, and not its size. The other quantities are unchecked. No measured shift was compared for Ge. No measured shift was compared for V.", "limits": "There is no silicon channel, gate metal or fixed charge, and the layer was put at the interface by hand. The potentials have no explicit long-range electrostatics. PET-MAD's energies favour large dipoles more than r²SCAN's do, so it probably exaggerates differences between layers. The slab's free faces can set its gap. The melt's height is fixed by an assumed volume for each oxide, which the added thickness mostly repeats.", "note": "This is one small glass. Its step scatters from glass to glass by 0.6 to 1.2 V, depending on the layer, so only the mean of many is a prediction. A state's shares are as the DFT code divides it among the atoms, and another division would give other shares.", "zero_of_the_shifts": "The blank only adds HfO₂ to HfO₂, which should shift nothing, yet its vacuum step lies 0.26 ± 0.05 V from that of the stack with no layer, for an unknown cause. So the zero of these shifts is unsure by about that much, and those from the blank were mostly more negative than the measured ones.", "threshold_shift_of_all_cells_V": {"mean": -0.283, "standard_error": 0.065, "cells": 126, "mean_from_the_stack_with_no_layer": -0.012}, "r2SCAN": {"vacuum_step_hafnia_less_silica_eV": -1.169, "slab_gap_eV": 1.974, "highest_filled_state_shares": {"Si": 0.0, "O": 0.94, "Hf": 0.04, "V": 0.02, "Ge": 0.01}, "lowest_empty_state_shares": {"Si": 0.01, "O": 0.24, "Hf": 0.01, "V": 0.74, "Ge": 0.0}, "threshold_shift_V": -0.664, "largest_force_left_eV_per_angstrom": 0.08, "dopants": {"Ge": {"effective_coordination_number": 4.44, "oxygen_bond_angstrom": 1.789, "share_of_its_oxygens_on_Si": 0.22, "share_of_its_oxygens_on_Hf": 0.67}, "V": {"effective_coordination_number": 3.74, "oxygen_bond_angstrom": 1.72, "share_of_its_oxygens_on_Si": 0.26, "share_of_its_oxygens_on_Hf": 0.48}}, "Si_O_Si_bridges": 43, "oxygens_on_one_Si": 10, "O_O_bonds": 0}, "structure_from_the_learned_potentials": {"cell_angstrom": [10.5, 10.5, 30.0], "elements": "Si O O O O Si O Si O O O O O O O O Si O O O O Si Si O Si Si Si Si O O O O O O O O O Si O O O Si Si O O O Si O Si Si Si Si O O Si O O O O O O O Si Si O O Si Si O Si O O Hf O O O Hf O O Hf O Hf Hf Hf O O O Hf Hf Hf O O O O O O O O O O O Hf O Hf Hf O O O Hf Hf O Hf O Hf O O O O O Hf Hf O O O O O Hf O O O O Hf Hf O Hf O O O O O O O Hf Hf O O O V V O O O Ge V O O O V O O Ge V O V O O O O O O O", "tags": "111110011001101000000000011101110111111111001001100110110110101100000001212111111121211212121212122122221121111111212222212221112212211122221222111111111111111111111111111", "positions_angstrom": [[1.226, 9.388, 11.485], [7.171, 4.3, 13.829], [1.25, 7.748, 11.418], [2.071, 4.984, 12.034], [3.95, 0.253, 10.24], [8.188, 0.898, 6.873], [1.486, 5.811, 5.224], [3.4, 0.767, 11.664], [2.804, 7.054, 13.946], [5.612, 6.841, 7.22], [10.018, 4.666, 8.483], [8.344, 3.525, 10.168], [6.465, 8.135, 18.873], [2.063, 1.444, 7.844], [8.665, 9.2, 10.488], [3.98, 1.221, 5.895], [5.26, 0.381, 6.466], [0.76, 6.857, 7.539], [5.217, 0.581, 8.066], [10.128, 4.132, 5.977], [8.543, 2.496, 7.199], [6.962, 6.324, 8.019], [1.515, 7.2, 6.133], [6.756, 0.891, 6.061], [4.861, 9.972, 9.175], [2.102, 6.364, 11.143], [9.599, 2.5, 10.432], [4.863, 1.716, 14.01], [9.312, 0.175, 5.898], [2.606, 2.215, 11.575], [8.029, 5.69, 11.786], [3.636, 6.935, 11.232], [3.102, 7.544, 6.347], [10.384, 9.8, 12.292], [4.685, 0.947, 12.61], [2.486, 10.049, 12.271], [6.225, 9.408, 9.814], [7.937, 7.371, 15.833], [1.264, 10.227, 10.073], [10.398, 1.817, 9.177], [6.703, 5.526, 9.426], [5.75, 4.306, 13.047], [1.259, 4.335, 5.937], [4.125, 8.691, 8.481], [1.662, 5.804, 9.721], [7.865, 5.227, 7.153], [2.407, 1.551, 6.214], [6.549, 8.165, 16.195], [8.212, 5.487, 13.407], [0.943, 5.465, 8.36], [9.067, 4.085, 7.232], [7.7, 9.166, 9.188], [4.687, 3.306, 13.698], [0.387, 9.993, 7.763], [8.929, 10.232, 11.711], [2.78, 10.272, 17.209], [1.448, 0.438, 5.518], [8.928, 1.252, 11.182], [6.048, 4.021, 11.47], [7.754, 7.709, 8.452], [0.207, 3.285, 11.308], [8.077, 10.421, 8.218], [7.318, 4.692, 10.677], [1.608, 3.404, 12.124], [0.643, 8.482, 5.58], [5.111, 9.277, 6.141], [0.287, 9.986, 6.14], [4.492, 8.036, 7.025], [2.027, 2.975, 5.48], [0.948, 0.635, 8.764], [1.867, 4.512, 7.44], [1.381, 6.668, 16.434], [8.548, 9.667, 23.238], [6.73, 0.862, 19.348], [4.668, 9.66, 24.724], [3.49, 9.452, 21.016], [2.506, 2.616, 19.458], [8.821, 2.808, 21.161], [8.683, 9.984, 20.849], [2.564, 5.955, 19.564], [8.569, 0.194, 15.616], [5.011, 7.928, 20.643], [0.714, 0.905, 24.335], [10.412, 7.717, 20.737], [7.433, 0.918, 22.954], [6.203, 2.567, 20.931], [9.16, 1.872, 18.997], [5.965, 0.913, 24.348], [10.348, 4.436, 20.595], [3.306, 6.151, 23.244], [9.062, 2.219, 13.85], [1.859, 9.653, 24.762], [8.389, 9.999, 18.086], [4.668, 6.154, 24.725], [6.18, 6.19, 20.582], [1.86, 6.15, 24.762], [0.41, 9.192, 17.784], [7.113, 6.166, 24.776], [1.863, 2.651, 24.761], [8.843, 6.092, 21.116], [4.718, 4.41, 22.76], [0.716, 7.903, 24.339], [4.714, 0.908, 22.763], [0.715, 4.403, 24.338], [5.073, 0.817, 20.706], [1.038, 6.03, 21.09], [4.671, 2.662, 24.717], [1.381, 9.027, 15.103], [10.262, 1.046, 20.511], [7.768, 6.121, 19.222], [5.534, 6.081, 17.46], [10.334, 10.036, 16.132], [7.126, 4.133, 19.272], [10.243, 7.183, 17.646], [9.961, 0.917, 22.751], [6.104, 9.563, 20.909], [9.965, 7.912, 22.755], [4.718, 7.902, 22.766], [9.918, 9.666, 24.709], [5.964, 4.413, 24.35], [8.551, 6.166, 23.244], [0.934, 1.181, 15.81], [7.436, 7.914, 22.958], [7.114, 2.664, 24.77], [7.11, 9.664, 24.767], [3.729, 0.81, 19.301], [5.243, 4.356, 20.695], [9.724, 5.473, 18.88], [2.187, 0.903, 22.947], [9.919, 6.161, 24.717], [0.738, 9.581, 20.672], [8.549, 2.667, 23.239], [3.304, 9.654, 23.245], [1.435, 4.36, 19.177], [2.244, 9.713, 19.215], [3.702, 6.19, 21.159], [9.962, 4.415, 22.754], [2.191, 7.901, 22.954], [7.436, 4.42, 22.959], [2.187, 4.402, 22.949], [3.959, 4.398, 19.209], [9.921, 2.663, 24.711], [5.967, 7.91, 24.353], [3.304, 2.654, 23.24], [7.86, 6.773, 14.332], [8.242, 6.382, 17.111], [1.332, 3.148, 13.71], [2.337, 7.713, 15.489], [4.236, 7.185, 12.88], [7.862, 10.236, 12.926], [10.216, 3.644, 15.976], [9.714, 4.988, 13.708], [7.661, 2.469, 19.754], [2.574, 1.205, 16.358], [3.691, 2.666, 21.135], [5.06, 8.514, 13.031], [9.383, 8.14, 15.94], [7.623, 9.673, 19.434], [2.784, 2.52, 17.358], [6.332, 1.482, 14.608], [7.918, 0.92, 14.229], [5.291, 7.639, 17.393], [3.87, 7.975, 16.285], [10.21, 3.426, 14.417], [1.308, 7.502, 19.126], [1.244, 0.981, 19.112], [5.237, 5.827, 13.256], [3.724, 1.238, 15.027], [3.904, 7.747, 18.897], [9.01, 7.877, 19.275], [0.924, 2.673, 20.924]]}, "structure_after_r2SCAN": {"cell_angstrom": [10.5, 10.5, 30.0], "elements": "Si O O O O Si O Si O O O O O O O O Si O O O O Si Si O Si Si Si Si O O O O O O O O O Si O O O Si Si O O O Si O Si Si Si Si O O Si O O O O O O O Si Si O O Si Si O Si O O Hf O O O Hf O O Hf O Hf Hf Hf O O O Hf Hf Hf O O O O O O O O O O O Hf O Hf Hf O O O Hf Hf O Hf O Hf O O O O O Hf Hf O O O O O Hf O O O O Hf Hf O Hf O O O O O O O Hf Hf O O O V V O O O Ge V O O O V O O Ge V O V O O O O O O O", "tags": "111110011001101000000000011101110111111111001001100110110110101100000001212111111121211212121212122122221121111111212222212221112212211122221222111111111111111111111111111", "positions_angstrom": [[1.305, 9.375, 11.464], [7.31, 4.179, 13.86], [1.373, 7.736, 11.404], [2.092, 4.93, 12.033], [3.978, 0.246, 10.252], [8.188, 0.898, 6.873], [1.486, 5.811, 5.224], [3.486, 0.749, 11.696], [2.913, 6.952, 13.957], [5.612, 6.841, 7.22], [10.018, 4.666, 8.483], [8.412, 3.512, 10.214], [6.892, 7.749, 19.031], [2.063, 1.444, 7.844], [8.685, 9.166, 10.472], [3.98, 1.221, 5.895], [5.26, 0.381, 6.466], [0.76, 6.857, 7.539], [5.217, 0.581, 8.066], [10.128, 4.132, 5.977], [8.543, 2.496, 7.199], [6.962, 6.324, 8.019], [1.515, 7.2, 6.133], [6.756, 0.891, 6.061], [4.861, 9.972, 9.175], [2.166, 6.314, 11.142], [9.626, 2.45, 10.478], [5.027, 1.56, 14.058], [9.312, 0.175, 5.898], [2.729, 2.21, 11.585], [8.123, 5.641, 11.858], [3.726, 6.809, 11.246], [3.102, 7.544, 6.347], [10.449, 9.746, 12.254], [4.792, 0.865, 12.623], [2.535, 10.054, 12.279], [6.23, 9.406, 9.805], [8.237, 7.111, 16.02], [1.316, 10.22, 10.055], [10.395, 1.801, 9.189], [6.78, 5.527, 9.459], [5.871, 4.201, 13.114], [1.259, 4.335, 5.937], [4.125, 8.691, 8.481], [1.68, 5.78, 9.72], [7.865, 5.227, 7.153], [2.407, 1.551, 6.214], [6.858, 7.899, 16.407], [8.358, 5.364, 13.468], [0.943, 5.465, 8.36], [9.067, 4.085, 7.232], [7.706, 9.164, 9.186], [4.862, 3.16, 13.784], [0.387, 9.993, 7.763], [8.982, 10.166, 11.712], [3.22, 9.942, 17.322], [1.448, 0.438, 5.518], [8.937, 1.198, 11.207], [6.133, 3.989, 11.516], [7.754, 7.709, 8.452], [0.268, 3.172, 11.364], [8.077, 10.421, 8.218], [7.388, 4.684, 10.718], [1.682, 3.342, 12.143], [0.643, 8.482, 5.58], [5.111, 9.277, 6.141], [0.287, 9.986, 6.14], [4.492, 8.036, 7.025], [2.027, 2.975, 5.48], [0.948, 0.635, 8.764], [1.867, 4.512, 7.44], [1.638, 6.342, 16.435], [9.041, 9.263, 23.376], [7.194, 0.447, 19.484], [5.16, 9.256, 24.862], [3.985, 9.08, 21.158], [2.951, 2.226, 19.613], [9.283, 2.396, 21.284], [9.143, 9.59, 20.963], [2.992, 5.55, 19.707], [8.78, -0.036, 15.66], [5.477, 7.549, 20.779], [1.207, 0.501, 24.473], [10.868, 7.312, 20.866], [7.926, 0.514, 23.092], [6.669, 2.161, 21.062], [9.626, 1.468, 19.118], [6.458, 0.509, 24.486], [10.784, 4.05, 20.714], [3.798, 5.747, 23.382], [9.205, 2.031, 13.915], [2.352, 9.249, 24.9], [8.858, 9.624, 18.184], [5.161, 5.75, 24.863], [6.628, 5.792, 20.723], [2.353, 5.746, 24.9], [0.832, 8.823, 17.983], [7.606, 5.762, 24.914], [2.356, 2.248, 24.899], [9.312, 5.683, 21.252], [5.211, 4.006, 22.898], [1.209, 7.5, 24.477], [5.207, 0.504, 22.901], [1.208, 3.999, 24.476], [5.531, 0.413, 20.841], [1.497, 5.626, 21.224], [5.164, 2.258, 24.855], [1.587, 8.816, 15.382], [10.721, 0.643, 20.659], [8.189, 5.751, 19.357], [5.797, 5.747, 17.534], [10.444, 9.831, 16.524], [7.578, 3.743, 19.411], [10.63, 6.846, 17.769], [10.454, 0.513, 22.889], [6.6, 9.17, 21.06], [10.458, 7.508, 22.893], [5.211, 7.499, 22.904], [10.411, 9.263, 24.847], [6.457, 4.009, 24.488], [9.044, 5.762, 23.381], [1.189, 0.851, 16.138], [7.929, 7.511, 23.096], [7.607, 2.26, 24.908], [7.603, 9.26, 24.905], [4.181, 0.425, 19.433], [5.703, 3.951, 20.83], [10.15, 5.129, 18.995], [2.68, 0.499, 23.085], [10.412, 5.757, 24.854], [1.212, 9.166, 20.808], [9.042, 2.263, 23.377], [3.797, 9.25, 23.383], [1.863, 3.966, 19.309], [2.693, 9.33, 19.324], [4.158, 5.813, 21.281], [10.455, 4.011, 22.892], [2.684, 7.498, 23.092], [7.928, 4.016, 23.097], [2.68, 3.998, 23.086], [4.399, 4.0, 19.361], [10.414, 2.259, 24.849], [6.46, 7.506, 24.49], [3.796, 2.251, 23.378], [8.102, 6.603, 14.484], [8.582, 6.064, 17.243], [1.458, 3.02, 13.728], [2.558, 7.492, 15.585], [4.332, 7.053, 12.898], [7.961, 10.101, 12.959], [10.408, 3.4, 16.012], [9.847, 4.813, 13.744], [8.121, 2.068, 19.875], [2.883, 0.868, 16.501], [4.166, 2.266, 21.272], [5.134, 8.396, 13.056], [9.669, 7.907, 16.151], [8.068, 9.254, 19.558], [3.183, 2.151, 17.515], [6.494, 1.293, 14.65], [8.086, 0.714, 14.311], [5.547, 7.302, 17.497], [4.136, 7.597, 16.386], [10.344, 3.253, 14.447], [1.721, 7.06, 19.22], [1.691, 0.589, 19.266], [5.336, 5.71, 13.35], [3.895, 1.031, 15.065], [4.319, 7.444, 19.027], [9.41, 7.514, 19.451], [1.375, 2.287, 21.061]]}, "run_times": ["melt and quench of 2 cells with the learned potential PET-MAD, 64 runs (171 atoms): 2,425 to 5,981 s each on 4 vCPUs (AMD EPYC, Intel Xeon).", "r²SCAN relaxation, 128 runs (171 atoms): 120 to 1,253 s each on 16 vCPUs (AMD EPYC, Intel Xeon).", "HSE06 single point, 4 runs (171 atoms): 640 to 1,909 s each on 16 vCPUs (AMD EPYC, Intel Xeon)."]}